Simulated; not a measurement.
{"formula": "SiC", "space_group": "P6_3mc", "property": "point defect", "of": {"defect": "interstitial P"}, "method": {"name": "r²SCAN supercell at one k-point, searched from several starting structures in PBEsol, corrected for its size, and set against HSE06's band edges, with the energies of the states that are stable or nearly so from a larger supercell of 184 atoms", "program": "VASP 6.6.1, with our DFT code for the band edges and the permittivity, and pydefect 0.10.1 for the correction", "known_error": "This sort of defect wasn't checked systematically, but donors' levels deeper than 0.1 eV were 0.4 eV from measured ones on average, and anion vacancies' 0.6 eV; formation energies were 0.5 eV off for Schottky and Frenkel pairs, nearly all in halides, and a like calculation of neutral oxygen vacancies was 0.8 eV off; those tests had no larger supercell."}, "notes": ["Charges from +3 to −3 were calculated, in a supercell of 96 atoms whose images lie 10.1 Å apart. There, at one mean-value k-point, away from Γ, VASP relaxed 39 defect structures with PBEsol, and then, with r²SCAN, the best at each charge that the defect held. A relaxation stops, often at its first step in the second functional, once it is predicted to gain under 4 meV more in the first or 8 meV in the second, and that gain is counted. One that runs out of steps may have up to 50 meV left. The size correction (after Kumagai and Oba) uses a static permittivity of 9.8 to 10.4 by axis.", "The remaining notes are on the crystal's structure and ground state.", "A crystal with this formula and space group has been made, but this one began from another, predicted structure, and needn't have the same arrangement of atoms.", "The gap in r²SCAN is typically 20 to 30% too narrow, by our tests."], "caution": "Some of these results are doubtful; see the notes after them.", "values": {"host_band_gap_eV": 3.14, "stable_charges": [3, 1, -1], "further_charges_may_be_stable": true, "transition_levels": [{"charges": "+3/+1", "above_valence_band_eV": 1.1, "below_conduction_band_eV": 2.04}, {"charges": "+1/-1", "above_valence_band_eV": 2.29, "below_conduction_band_eV": 0.85}], "formation_energy_with_fermi_level_at_valence_band_top_eV": {"+3": 4.87, "+2": 6.57, "+1": 7.07, "0": 9.38, "-1": 11.65, "-2": 15.32}, "formation_energy_with_fermi_level_in_mid_gap_eV": 8.64, "growth_for_these_energies": {"favours_the_defect": "most", "chemical_potentials_from_elements_at_0_K_eV": {"P": 0.0}, "in_equilibrium_with": ["elemental P"]}, "capture_of_a_carrier": {"charge_before": -1, "captures": "hole", "zero_phonon_line_eV": 2.27, "relaxation_energy_eV": 0.54, "mean_phonon_energy_meV": 76, "huang_rhys_factor": 7.1, "classical_barrier_to_nonradiative_capture_eV": 1.41, "emission_peak_if_radiative_eV": 1.74, "emission_width_at_300_K_eV": 0.5}}, "structure": {"cell": {"a": 3.078, "c": 10.076}, "sites": [["Si", "2a", 0, 0, 0], ["Si", "2b", "1/3", "2/3", 0.2501], ["C", "2a", 0, 0, 0.1874], ["C", "2b", "1/3", "2/3", 0.4381]], "relaxed_in": "r²SCAN", "starting_structure": "a calculated one from the Alexandria database"}, "ground_state": {"method": "r²SCAN", "program": "our DFT code", "energy_above_hull_meV_per_atom": 0, "magnetic_order": "none"}, "notes_on_the_results": {"notes": ["Aligned by the mean electrostatic potential, HSE06's valence-band top lies 0.49 eV below r²SCAN's, and its conduction-band bottom 0.04 eV above r²SCAN's, whose gap is 2.61 eV with the supercell's settings. Unless it is said below, a deep level stays put while those edges move, so its depth changes by that edge's shift.", "With r²SCAN, VASP also relaxed the states that are stable or nearly so in a larger supercell, of 184 atoms whose images lie 13.0 Å apart, and corrected them likewise. That changed their energies by −0.20 eV at +3, −0.08 eV at +2, −0.07 eV at +1, −0.08 eV at 0 and −0.15 eV at −1. The results include those changes, while the structures, the relaxation that follows a capture and any other state's energy are the first cell's. Counting from the valence-band top, the first cell alone gave (+3/+1) at 1.03 eV; (+1/0) at 2.32 eV; (0/−1) at 2.34 eV.", "The level (+3/+1) takes more than one electron at once (negative U), and there the charge +2 lies 0.60 eV higher. The level (+1/−1) takes more than one electron at once, but there the charge 0 lies 0.02 eV higher, so near that a negative U isn't shown.", "At a charge of −1, it has 1 C at 1.76 Å and 1 Si at 1.96 Å. At a charge of +1, it has 2 C at 1.78 to 1.81 Å and 1 Si at 2.01 Å, and one Si atom has moved 1.1 Å away from it. At a charge of +3, it has 3 C at 1.82 Å.", "At a charge of −1 the defect can capture a hole from the valence-band top, which frees 2.27 eV. The atoms then move, by 1.3 amu^½ Å in mass-weighted distance, and give 0.54 eV to phonons, so the emission peaks at 1.74 eV. Of that relaxation, 0.10 eV is the correction for the cell's size, mostly for the ions' polarisation beyond it. The motion and its forces are only those within the cell. By the forces that set off that motion, the phonons' mean energy is 76 meV, and so the Huang–Rhys factor is 7.1. That makes the band 0.47 eV wide at half its height in the cold, and 0.50 eV at 300 K. The two states' parabolas cross 1.4 eV up, which is the classical barrier to capture without light. Any error in HSE06's gap passes into these energies. This capture is at the level (0/−1), 2.27 eV above the valence-band top and 0.87 eV below the conduction-band bottom. That isn't among the levels above, since the state at a charge of 0 misses being stable by 0.02 eV where it comes nearest. In that state, with one unpaired electron and 41% of the atoms' spin on one P, it has 1 C at 1.72 Å and 1 Si at 1.99 Å. Stiff modes rule the phonons' mean energy, so the Huang–Rhys factor is a lower bound. In our tests in GaN, this method's emission peaks were 0.15 to 0.9 eV too low.", "The search stops at a charge of +3, though the defect has more electrons to lose. So a level may be missing, and the formation energy too high where the Fermi level is low.", "With the Fermi level at the valence-band top, the formation energy is 19.09 eV at a charge of −3. By these runs that charge is never stable, and in a larger cell the defect may not keep it.", "The size correction reaches 2.4 eV in the first supercell, so the energy at a charge of +3 is less sure. Each charge's spin was chosen at a k-point that splits degenerate levels, and in PBEsol unless another came close there, so a higher one may be the true one. Only its likeliest places were calculated, so a lower one may have been missed. Only the nearest neighbours are listed, so longer bonds may be left out. HSE06 often makes so wide a gap too narrow, by a few tenths of an eV or, in the widest, by over 2 eV, so levels may lie further from one edge or both than is given, and one just inside the true gap may be missed. The edges' error also passes into the formation energies of charged states, and of those with a shallow or localised carrier.", "The functionals r²SCAN, HSE06 and DD-RSH-CAM agree that this defect can turn positive (a donor level) or negative (an acceptor level), and that it is stable at a charge of +3, +1 and −1. A level counts here however deep it is, and needn't dope the crystal. Further charges may be stable in each. Of the levels that can be compared, (+1/−1) differs most: r²SCAN, HSE06 and DD-RSH-CAM put it 73%, 70% and 70% of the way up their gaps, and differ by 3% of the gap. These results aren't independent: each hybrid starts from r²SCAN's structures and spins and tries no other charge, and r²SCAN takes HSE06's band edges.", "Across a series of dopants between the atoms in this crystal, r²SCAN, HSE06 and DD-RSH-CAM mostly agree on the trend of the levels that all three give as values. Among 19 dopants, 210 pairs of those levels have the same charges and lie at least 5% of the gap apart in some functional, and all three put 181 of these pairs in the same order. That leaves out any level that one of them doesn't settle, on which they may agree less. On whether a dopant can turn positive, negative, both or neither anywhere in the gap, they agree for 19 of the 19 whose stable charges all three give."]}, "run_times": {"this_property": ["Our DFT code, r²SCAN single point (8 atoms, 192 k-points): 10 s on 4 vCPUs (Intel Xeon).", "Our DFT code, HSE06 single point with band energies (8 atoms, 192 k-points, bands at 2 k-points): 10 s on 16 vCPUs (Intel Xeon).", "Our DFT code, r²SCAN single point with band energies (8 atoms, 300 k-points, bands at 4 k-points): 7 s on 4 vCPUs (Intel Xeon).", "Our DFT code, r²SCAN DFPT Γ-point phonons, permittivity and Born charges with their ground state (8 atoms, 192 k-points, further k-points of its own for the field's response): 13 s on 16 vCPUs (Intel Xeon).", "pydefect, finite-size charge corrections, 48 runs: 2 to 4 s each on 4 vCPUs (AMD EPYC), summing to 2.1 min.", "Its runs, timed or not, include those on the perfect crystal, and any on an element, but not those behind its hull of competing phases."]}}